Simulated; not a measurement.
{"formula": "Cu2CdGeS4", "space_group": "Pmn2_1", "property": "relaxed structure and ground state", "method": {"name": "revPBE", "program": "dft", "in_general": "The crystal is relaxed with density functional theory in a plane-wave PAW code, using revPBE, a GGA functional, with spin. DFT starts from a learned potential's guess (PET-MAD or PET-OMat) where that lies near the starting structure, and from the starting structure too where the guess goes far. A few collinear magnetic orders are tried wherever a moment survives, and the relaxation keeps the starting symmetry unless such an order lowers it. All this is at 0 K, for perfectly ordered crystals, without zero-point energy, spin–orbit coupling, a Hubbard U or long-range dispersion forces."}, "structure": {"cell": {"a": 7.841, "b": 6.681, "c": 6.404}, "sites": [["Cu", "4b", 0.2493, 0.1712, 0], ["Cd", "2a", 0, 0.3431, 0.4985], ["Ge", "2a", 0, 0.6769, 0.9967], ["S", "2a", 0, 0.3449, 0.9033], ["S", "2a", 0, 0.7036, 0.3545], ["S", "4b", 0.2307, 0.8447, 0.8644]], "relaxed_in": "revPBE", "starting_structure": "a measured one from the Crystallography Open Database", "before_relaxation": {"space_group": "Pmn2_1", "cell": {"a": 7.692, "b": 6.555, "c": 6.299}, "sites": [["Cu", "4b", 0.248, 0.176, 0], ["Cd", "2a", 0, 0.348, 0.495], ["Ge", "2a", 0, 0.679, 0.99], ["S", "2a", 0, 0.351, 0.894], ["S", "2a", 0, 0.699, 0.338], ["S", "4b", 0.226, 0.844, 0.859]]}}, "values": {"volume_Å3_per_atom": 20.97, "density_g_per_cm3": 4.36, "formation_energy_eV_per_atom": -0.371, "band_gap_eV": 0.29, "least_direct_gap_eV": 0.29, "magnetic_order": "none"}, "measured": ["Measured at an unlisted temperature: a = 7.692 Å, b = 6.555 Å and c = 6.299 Å (Parthé et al., Acta Crystallographica B 25, 1164, 1969; COD 2107119). The relaxed volume is 5.6% larger. In the measured cell, the relaxed fractional coordinates put every atom within 0.08 Å of its measured place."], "notes_on_the_results": {"notes": ["Relaxed Cu₂CdGeS₄: space group Pmn2_1, 16 atoms in the primitive cell, 20.97 Å³ per atom, 4.36 g/cm³", "Neighbours: Cu has 4 S at 2.33 to 2.36 Å [CuS₄ tetrahedron, angles 104 to 115°]. Cd has 4 S (1 at 2.58, 1 at 2.59 and 2 at 2.60 Å) [CdS₄ tetrahedron]. Ge has 4 S (2 at 2.29 and 2 at 2.30 Å) [GeS₄ tetrahedron, angles 104 to 112°]. S1 has 1 Ge at 2.30 Å, 2 Cu at 2.36 Å and 1 Cd at 2.59 Å. S2 has 1 Ge at 2.30 Å, 2 Cu at 2.33 Å and 1 Cd at 2.58 Å. S3 has 1 Ge at 2.29 Å, 2 Cu at 2.34 and 2.35 Å and 1 Cd at 2.60 Å. The shortest Cu–Cd distance is 3.79 Å, Cu–Ge 3.84 Å, Cd–Ge 3.89 Å and Cu–Cu 3.91 Å.", "Formation energy: −0.371 eV per atom, from fcc Cu (space group Fm-3m), hcp Cd (space group P6_3/mmc), Ge (space group Fd-3m) and orthorhombic S₈ (space group Fddd).", "Magnetism: no moments survive from a start with parallel spins.", "Band gap (revPBE): 0.29 eV, direct, at Γ."]}, "run_times": {"this_calculation": ["revPBE single point, 5 runs (16 atoms): from 6 s (36 k-points, light settings) to 27 s (128 k-points) on 4 vCPUs (AMD EPYC), summing to 77 s.", "revPBE relaxation (16 atoms, 72 k-points, 6 steps): 22 s on 4 vCPUs (AMD EPYC).", "revPBE single point with band energies (16 atoms, 72 k-points, bands at 92 k-points): 20 s on 16 vCPUs (Intel Xeon).", "revPBE single point with band energies, 3 runs (16 atoms, 72 k-points): from 20 s (bands at 1 k-point) to 35 s (bands at 12 k-points) on 4 vCPUs (AMD EPYC), summing to 76 s.", "Together these used 17 vCPU-minutes."]}}